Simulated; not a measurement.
{"material": "AlN with Ca on 16.7% of the cation sites and Si on 16.7% of the cation sites, as a (0001) film at -2% biaxial strain", "series": ["AlN with 8 X on cation sites and 8 Si on cation sites, in a cell of 48 formula units, as a film at -2% strain: the element X changes", "AlN with 8 Ca on cation sites and 8 X on cation sites, in a cell of 48 formula units, as a film at -2% strain: the element X changes", "AlN with n Ca on cation sites and n Si on cation sites, in a cell of 48 formula units, as a film at -2% strain: the number n changes", "AlN with 8 Ca on cation sites and 8 Si on cation sites, in a cell of 48 formula units, as a film: the strain changes"], "method": "Plane-wave PAW DFT in our DFT code, with static nuclei, in a neutral periodic cell of 48 formula units, Al32Ca8Si8N48. Structures were searched with the learned potential PET-MAD, which also proposed the steps, and relaxed on r²SCAN+rVV10's forces at the k-point (¼, ¼, ¼). Values in r²SCAN, PBEsol and LDA are each relaxed again in that functional, on its own lattice, and HSE06's are single points on the r²SCAN+rVV10 structures. Energies, gaps and charges are taken on four k-points that include Γ, after a search for lower electronic states, which also tries spin in the main method, and in the others if the gap is narrow. A gap is between the last filled and the first empty level there, a defect's included. The smooth cutoff is centred at 570 eV, or 510 eV in HSE06. The film is a bulk cell with no surfaces, whose plane is held at this strain from the same composition's stress-free wurtzite phase (positive is tensile). Its height is free. The cations are in one fixed quasi-random arrangement. Coordinations are Hoppe's effective ones, with their weighted bond lengths. The layered structure is the wurtzite's own cell, relaxed with each column's mean buckling held at zero, so it needn't be a minimum. Two cells' levels are lined up by the mean electrostatic potential at their N atoms. There is no vibrational, surface or interface energy.", "known_errors": ["The checks against measurements give mean differences, for r²SCAN+rVV10 unless another method is named. Our marks were set beforehand. A value's is in brackets, and changes between compositions or stresses have to be within 50% of their size, with 80% going the right way.", "The lattice constant a, against AlScN and GaScN films: 0.8% off on 13 values (mark 1%); the changes are 31% off; 9 of 9 go the right way. This met our marks.", "The ratio c/a, against AlScN, AlBN, GaScN and ZnMgO films: 0.9% off on 20 values (mark 1.5%); the changes are 33% off; 12 of 12 go the right way. This met our marks.", "The HSE06 gap, against AlScN, AlBN, AlYN and ZnMgO films: 12% off on 13 values (mark 10%); the changes are 39% off; 7 of 8 go the right way. This missed our marks.", "The dopant's share past which rock salt is lower than wurtzite, against where it first appears in films: 33% off on 4 values (mark 25%). This missed our marks. It's 49% against 35 to 40% in AlScN, 37% against 58% in ZnMgO, and 19% against 30% in AlCrN.", "Other dopants weren't checked, nor the effects of vacancies or strain.", "VASP's r²SCAN+rVV10 differs by 1% on 7 energies (of 339 meV per formula unit on average).", "In undoped crystals, on 33 energies (of 350 meV per formula unit on average), the differences from the RPA are 3% for r²SCAN+rVV10, 5% for r²SCAN, 9% for PBEsol, 6% for LDA and 4% for HSE06.", "A doped cell's stress-free phases are searched twice, the second time harder. So a lower form may remain.", "Another quasi-random arrangement of the dopants changed 36 energies between phases by 5% on average, and 27 meV per formula unit at most."], "energy_over_the_wurtzite_phase_meV_per_formula_unit": {"layered hexagonal (held flat)": {"r²SCAN+rVV10": 574.0, "r²SCAN": 568.0, "PBEsol": 538.2, "LDA": 553.8, "HSE06": 572.0, "methods_agree_on_the_sign": "yes"}}, "lowest_of_these": {"r²SCAN+rVV10": "wurtzite", "r²SCAN": "wurtzite", "PBEsol": "wurtzite", "LDA": "wurtzite", "HSE06": "wurtzite"}, "changes": {"from": "AlN with Ca on 16.7% of the cation sites and Si on 16.7% of the cation sites, as a (0001) film at 0% biaxial strain", "the layered hexagonal (held flat) phase's energy over the wurtzite phase's, in meV per formula unit": {"r²SCAN+rVV10": 89.6, "r²SCAN": 82.9, "PBEsol": 99.5, "LDA": 107.9, "HSE06": 88.1, "methods_agree_on_the_sign": "yes"}, "the wurtzite phase's gap, in eV": {"r²SCAN+rVV10": 0.14, "r²SCAN": 0.14, "PBEsol": 0.13, "LDA": 0.13, "HSE06": 0.14, "methods_agree_on_the_sign": "yes"}, "the wurtzite phase's last filled and first empty levels, in eV": {"HSE06": [0.0, 0.14]}}, "phases": {"wurtzite": {"search": "PET-MAD relaxed 17 starts, of which 17 kept this phase, and r²SCAN+rVV10 refined 1.", "r²SCAN+rVV10": {"a_A": 3.117, "c_A": 5.146, "c_over_a": 1.651, "mean_u": 0.3775, "least_and_most_buckling_of_a_column_A": [0.24, 0.8], "volume_per_cation_site_A3": 21.65, "by_element": {"Al": {"coordination": 3.8, "bond_A": 1.877, "bader_charge_e": 2.49}, "Ca": {"coordination": 4.0, "bond_A": 2.235, "bader_charge_e": 1.42}, "Si": {"coordination": 3.8, "bond_A": 1.76, "bader_charge_e": 3.14}, "N": {"coordination": 3.3, "bond_A": 1.854, "bader_charge_e": -2.42}}, "mean_stress_in_the_plane_GPa": -8.0}, "r²SCAN": {"a_A": 3.122, "c_A": 5.154}, "PBEsol": {"a_A": 3.124, "c_A": 5.152}, "LDA": {"a_A": 3.099, "c_A": 5.108}, "gap_eV": {"r²SCAN+rVV10": 3.05, "r²SCAN": 3.06, "PBEsol": 2.49, "LDA": 2.7, "HSE06": 3.82}}, "layered hexagonal (held flat)": {"r²SCAN+rVV10": {"a_A": 3.117, "c_A": 5.17, "c_over_a": 1.659, "mean_u": 0.5, "least_and_most_buckling_of_a_column_A": [0.0, 0.0], "volume_per_cation_site_A3": 21.75, "by_element": {"Al": {"coordination": 3.5, "bond_A": 1.832, "bader_charge_e": 2.48}, "Ca": {"coordination": 4.4, "bond_A": 2.255, "bader_charge_e": 1.41}, "Si": {"coordination": 3.6, "bond_A": 1.726, "bader_charge_e": 3.13}, "N": {"coordination": 3.0, "bond_A": 1.81, "bader_charge_e": -2.41}}, "mean_stress_in_the_plane_GPa": -19.1}, "r²SCAN": {"a_A": 3.122, "c_A": 5.229}, "PBEsol": {"a_A": 3.124, "c_A": 5.14}, "LDA": {"a_A": 3.099, "c_A": 5.063}, "gap_eV": {"r²SCAN+rVV10": 1.39, "r²SCAN": 1.34, "PBEsol": 1.13, "LDA": 1.21, "HSE06": 2.15}, "last_filled_and_first_empty_levels'_shifts_from_the_wurtzite_phase_eV": {"HSE06": [-0.01, -1.67]}}}, "r²SCAN+rVV10_structure_of_the_wurtzite_phase": {"cell_A": [[9.351, 0.0, 0.0], [0.0, 10.797, 0.0], [0.0, 0.0, 10.291]], "fractional_positions": {"Al": "0.9962 0.0005 0.9978; 0.1744 0.2463 0.0023; 0.0015 0.1561 0.2467; 0.9986 0.9987 0.4982; 0.1666 0.2567 0.5018; 0.0008 0.1688 0.7472; 0.1664 0.4205 0.7348; 0.9875 0.6663 0.2526; 0.1627 0.9129 0.2492; 0.9991 0.5015 0.5073; 0.9991 0.6652 0.7465; 0.1505 0.9064 0.7487; 0.3342 0.1581 0.2486; 0.4990 0.4197 0.2487; 0.5011 0.2582 0.4920; 0.3273 0.5015 0.0211; 0.5012 0.7294 0.0029; 0.5083 0.9161 0.2599; 0.5104 0.7495 0.4939; 0.5177 0.9027 0.7471; 0.8422 0.2563 0.9927; 0.6703 0.1676 0.2553; 0.6677 0.0039 0.4999; 0.8376 0.2481 0.4979; 0.6695 0.1767 0.7396; 0.8414 0.4171 0.7442; 0.6718 0.4944 0.0080; 0.8279 0.9166 0.2630; 0.6694 0.4989 0.4964; 0.8302 0.7531 0.5088; 0.6749 0.6624 0.7423; 0.8359 0.9292 0.7422", "Ca": "0.1569 0.4030 0.2503; 0.3335 0.9839 0.9844; 0.3305 0.9983 0.5031; 0.3395 0.1602 0.7456; 0.5104 0.4235 0.7670; 0.3383 0.6948 0.7576; 0.6523 0.0198 0.9946; 0.8202 0.7630 0.9830", "Si": "0.0014 0.4978 0.9982; 0.1613 0.7365 0.0063; 0.1486 0.7482 0.4947; 0.5028 0.2641 0.0129; 0.3330 0.6648 0.2527; 0.3272 0.5000 0.5047; 0.8327 0.4181 0.2471; 0.6696 0.6650 0.2602", "N": "0.9928 0.9899 0.1869; 0.1660 0.2148 0.1767; 0.0031 0.1659 0.4322; 0.1690 0.4283 0.4606; 0.0066 0.0070 0.6800; 0.1469 0.2612 0.6811; 0.0094 0.1694 0.9356; 0.1601 0.4190 0.9582; 0.9664 0.5088 0.1709; 0.1671 0.7384 0.1882; 0.9983 0.6631 0.4377; 0.1391 0.8917 0.4269; 0.0005 0.5034 0.6901; 0.1360 0.7543 0.6590; 0.0248 0.6456 0.9379; 0.1315 0.8788 0.9393; 0.3365 0.9867 0.2154; 0.5070 0.2504 0.1899; 0.3314 0.1959 0.4260; 0.4905 0.4332 0.4368; 0.3320 0.9552 0.7258; 0.5219 0.2500 0.6624; 0.3551 0.1935 0.9588; 0.4956 0.4203 0.9939; 0.3446 0.5167 0.2025; 0.5041 0.7352 0.2036; 0.3185 0.6669 0.4324; 0.5242 0.9051 0.4347; 0.3214 0.5047 0.6687; 0.5365 0.7506 0.6641; 0.3198 0.6649 0.9773; 0.5205 0.8722 0.9235; 0.6702 0.0032 0.2109; 0.8363 0.2635 0.1869; 0.6717 0.1734 0.4347; 0.8405 0.4163 0.4203; 0.6674 0.0083 0.6859; 0.8396 0.2532 0.6841; 0.6597 0.2192 0.9287; 0.8485 0.4245 0.9382; 0.6767 0.5044 0.2022; 0.8173 0.7476 0.2116; 0.6715 0.6607 0.4284; 0.8338 0.9169 0.4482; 0.7009 0.5085 0.6688; 0.8384 0.7554 0.6983; 0.6398 0.6344 0.9211; 0.8435 0.9501 0.9139"}}, "run_times": ["one phase's search with PET-MAD, and its r²SCAN+rVV10 relaxations in our DFT code, 2 runs (96 atoms): 177 to 257 s each on 8 vCPUs (AMD EPYC).", "one phase's r²SCAN+rVV10 relaxations in our DFT code as a clamped film, with starts and steps from PET-MAD (96 atoms): 115 s on 8 vCPUs (AMD EPYC).", "one route's r²SCAN+rVV10 relaxations and elastic bands in our DFT code, with starts and steps from PET-MAD (96 atoms): 1,844 s on 8 vCPUs (AMD EPYC 9755).", "r²SCAN+rVV10 single points in our DFT code, with a search for lower electronic states and Bader charges (96 atoms): 495 s on 8 vCPUs (AMD EPYC 9755).", "the phases, bands and saddle relaxed again in r²SCAN, in our DFT code, with steps from PET-MAD (96 atoms): 583 s on 8 vCPUs (AMD EPYC 9755).", "r²SCAN single points in our DFT code, with a search for lower electronic states (96 atoms): 91 s on 8 vCPUs (AMD EPYC 9755).", "the phases, bands and saddle relaxed again in PBEsol, in our DFT code, with steps from PET-MAD (96 atoms): 438 s on 8 vCPUs (AMD EPYC 9755).", "PBEsol single points in our DFT code, with a search for lower electronic states (96 atoms): 44 s on 8 vCPUs (AMD EPYC 9755).", "the phases, bands and saddle relaxed again in LDA, in our DFT code, with steps from PET-MAD (96 atoms): 602 s on 8 vCPUs (AMD EPYC 9755).", "LDA single points in our DFT code, with a search for lower electronic states (96 atoms): 40 s on 8 vCPUs (AMD EPYC 9755).", "HSE06 single points in our DFT code, with a search for lower electronic states (96 atoms): 36 s on one H100."]}